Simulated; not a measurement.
{"formula": "YScAu2Sn2", "space_group": "Pm", "property": "Mössbauer parameters", "of": {"nucleus": "119Sn"}, "method": {"name": "r²SCAN", "program": "dft", "known_error": "In our tests its isomer shifts missed 27 measured ones by 0.12 mm/s on average, and its splittings were typically a quarter off, and too large for tin(II)."}, "notes": ["The parameters are for atoms at rest. Velocities are for the γ ray of 23.87 keV. The splitting has the sign of eQVzz, for the excited level's tabulated quadrupole moment Q of −132 mb (Stone, IAEA, INDC(NDS)-0833, 2021). A site's number counts its element's sites in the structure's order.", "The isomer shift is against CaSnO₃ or SnO₂, from the density at the nucleus by a straight line that is fitted to the measured shifts of 27 sites. How well it ranks similar crystals hasn't been tested.", "Spin–orbit coupling is left out, which can move the gradients at and beside Au and Sn. In our tests it moved some heavy elements' by next to nothing, and Bi's in Bi₂Se₃ by over half.", "Where the asymmetry is near 1, the signs and Vzz's axis say little.", "The remaining notes are on the crystal's structure and ground state.", "In an intermetallic compound, boride, carbide or silicide of a transition metal, the gap in r²SCAN can be too wide as well as too narrow.", "With spin–orbit coupling a gap in r²SCAN is usually too narrow, so it needn't be nearer the real one than the gap without."], "values": {"sites": {"Sn1": {"isomer_shift_mm_per_s": 1.68, "quadrupole_splitting_mm_per_s": 0.36, "Vzz_1e21_V_per_m2": -4.2, "asymmetry": 0.4, "Vzz_axis": "at 56° to its shortest bond (to Au)"}, "Sn2": {"isomer_shift_mm_per_s": 1.69, "quadrupole_splitting_mm_per_s": 0.23, "Vzz_1e21_V_per_m2": -2.71, "asymmetry": 0.32, "Vzz_axis": "at 28° to its shortest bond (to Au)"}, "Sn3": {"isomer_shift_mm_per_s": 1.64, "quadrupole_splitting_mm_per_s": 0.21, "Vzz_1e21_V_per_m2": 2.18, "asymmetry": 0.97}, "Sn4": {"isomer_shift_mm_per_s": 1.7, "quadrupole_splitting_mm_per_s": -0.18, "Vzz_1e21_V_per_m2": 2.17, "asymmetry": 0.35, "Vzz_axis": "at 85° to its shortest bond (to Au)"}, "Sn5": {"isomer_shift_mm_per_s": 1.73, "quadrupole_splitting_mm_per_s": -0.19, "Vzz_1e21_V_per_m2": 2.22, "asymmetry": 0.31, "Vzz_axis": "at 52° to its shortest bond (to Au)"}, "Sn6": {"isomer_shift_mm_per_s": 1.68, "quadrupole_splitting_mm_per_s": -0.21, "Vzz_1e21_V_per_m2": 2.3, "asymmetry": 0.88, "Vzz_axis": "at 78° to its shortest bond (to Au)"}, "Sn7": {"isomer_shift_mm_per_s": 1.75, "quadrupole_splitting_mm_per_s": -0.37, "Vzz_1e21_V_per_m2": 4.5, "asymmetry": 0.05, "Vzz_axis": "at 52° to its shortest bond (to Au)"}, "Sn8": {"isomer_shift_mm_per_s": 1.72, "quadrupole_splitting_mm_per_s": -0.22, "Vzz_1e21_V_per_m2": 2.63, "asymmetry": 0.3, "Vzz_axis": "towards a neighbouring Au"}}, "mean_isomer_shift_mm_per_s": 1.7}, "structure": {"cell": {"a": 9.316, "b": 4.655, "c": 13.965, "beta": 109.42}, "sites": [["Y", "1a", 0, 0, 0], ["Y", "1a", 0.2497, 0, 0.4976], ["Y", "1a", 0.5022, 0, 0.9997], ["Y", "1b", 0.1238, 0.5, 0.7467], ["Sc", "1a", 0.7481, 0, 0.4965], ["Sc", "1b", 0.376, 0.5, 0.2495], ["Sc", "1b", 0.6262, 0.5, 0.747], ["Sc", "1b", 0.8754, 0.5, 0.2502], ["Au", "1a", 0.1871, 0, 0.8736], ["Au", "1a", 0.4412, 0, 0.3702], ["Au", "1a", 0.6862, 0, 0.8673], ["Au", "1a", 0.9305, 0, 0.3711], ["Au", "1b", 0.0658, 0.5, 0.132], ["Au", "1b", 0.3221, 0.5, 0.6254], ["Au", "1b", 0.5677, 0.5, 0.1312], ["Au", "1b", 0.8043, 0.5, 0.6183], ["Sn", "1a", 0.126, 0, 0.2513], ["Sn", "1a", 0.3791, 0, 0.7483], ["Sn", "1a", 0.6263, 0, 0.2504], ["Sn", "1a", 0.8691, 0, 0.7431], ["Sn", "1b", 0.2525, 0.5, 0.0034], ["Sn", "1b", 0.5018, 0.5, 0.4947], ["Sn", "1b", 0.7509, 0.5, 0.9988], ["Sn", "1b", 0.9946, 0.5, 0.4959]], "relaxed_in": "r²SCAN", "starting_structure": "a calculated one from the Open Quantum Materials Database"}, "ground_state": {"method": "r²SCAN", "program": "dft", "energy_above_hull_meV_per_atom": 10, "magnetic_order": "none"}, "notes_on_the_results": {"notes": ["At Sn3 the asymmetry is so near 1 that the quadrupole splitting and Vzz have no sign.", "By Löwdin's projections, Sn1's valence shell holds 1.49 s and 3.32 p electrons, of which the p orbital along the axis of Vzz holds 1.11 electrons, and the two across it 1.10 each on average; Sn2's valence shell holds 1.46 s and 3.29 p electrons, of which the p orbital along the axis of Vzz holds 1.11 electrons, and the two across it 1.09 each on average; Sn7's valence shell holds 1.47 s and 3.29 p electrons, of which the p orbital along the axis of Vzz holds 1.09 electrons, and the two across it 1.10 each on average. These counts move charge from anions to cations, so they compare only between sites with like neighbours, and to about 0.03 electron. In our tests an imbalance of under 0.2 electron followed the gradient poorly. In a few test crystals an s electron was worth about +3.6 mm/s of shift, and a p electron −0.4."]}, "run_times": {"this_property": ["r²SCAN single point with electric field gradients (24 atoms, 80 k-points): 30 s on 16 vCPUs (AMD EPYC).", "r²SCAN single point (24 atoms, 80 k-points): 87 s on 16 vCPUs (Intel Xeon).", "Together these used 31 vCPU-minutes."]}}